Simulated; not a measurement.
{"formula": "NaVO3", "space_group": "Pnma", "property": "Seebeck coefficient against doping and temperature", "of": {"carriers": "holes"}, "method": {"name": "Boltzmann equation at a constant relaxation time, on r²SCAN's bands with spin–orbit coupling", "program": "The DFT code and BoltzTraP2 26.3.1", "known_error": "In our only tests with gaps over 1 eV in r²SCAN, on three oxides and TiCoSb, whose gaps reach 2.2 eV, it fell short of all 14 measured coefficients, typically by a third. Our checks add no k-points between the lines that a note describes, so a value can occasionally be off by several times what they show, above all where many bands cross near an edge, as in a supercell."}, "notes": ["Each mass is that of one parabolic band with as many holes and the same conductivity or Seebeck coefficient.", "The values without an axis are for grains of all orientations side by side.", "While one sign of carrier conducts, the coefficient depends on how the relaxation time changes with energy, and not on its length. The second set of values has scattering in proportion to the density of states, which in doped crystals missed measurements by more, nearly always falling short, and sometimes had the wrong sign.", "Doping only moves the Fermi level in the static crystal's bands, which is crude at 10²¹ per cm³. Phonon drag and polarons are left out, and whether the crystal can be so doped or so heated isn't calculated.", "The remaining notes are on the crystal's structure and ground state.", "A real form can lie above another if it is made at high pressure or temperature. DFT can also misrank two forms, as r²SCAN puts rutile above anatase, and hcp Co above bcc.", "In a chromate or an alkali metal's vanadate, the gap in r²SCAN can be too wide, as four were by 15 to 23% in our tests."], "caution": "Some of these results are doubtful; see the notes after them.", "structure": {"cell": {"a": 14.3, "b": 3.591, "c": 5.336}, "sites": [["Na", "4c", 0.1722, 0.25, 0.1171], ["V", "4c", 0.4142, 0.25, 0.0749], ["O", "4c", 0.0524, 0.25, 0.4997], ["O", "4c", 0.3152, 0.25, 0.9128], ["O", "4c", 0.3893, 0.25, 0.373]], "relaxed_in": "r²SCAN", "starting_structure": "a measured one from the Crystallography Open Database"}, "values": {"net_doping_per_cm3": [1e+18, 1e+19, 1e+20, 1e+21], "seebeck_coefficient_microvolt_per_K": {"300 K": [839, 641, 443, 249], "600 K": [898, 700, 501, 303], "900 K": [928, 730, 532, 333]}, "seebeck_coefficient_with_scattering_by_density_of_states_microvolt_per_K": {"300 K": [788, 590, 394, 212], "600 K": [894, 696, 498, 303], "900 K": [948, 750, 552, 355]}, "seebeck_coefficient_by_axis_microvolt_per_K": {"a": {"300 K": [null, null, null, null], "600 K": [null, null, null, null], "900 K": [null, null, null, null]}, "b": {"300 K": [867, 668, 470, 270], "600 K": [906, 708, 509, 310], "900 K": [936, 738, 539, 340]}, "c": {"300 K": [830, 631, 434, 247], "600 K": [924, 726, 528, 331], "900 K": [950, 751, 553, 354]}}, "conductivity_over_relaxation_time_1e18_per_ohm_m_s": {"300 K": [0.0029, 0.029, 0.29, 2.8], "600 K": [0.0023, 0.023, 0.23, 2.2], "900 K": [0.002, 0.02, 0.2, 1.9]}, "conductivity_over_relaxation_time_by_axis_1e18_per_ohm_m_s": {"a": {"300 K": [null, null, null, null], "600 K": [null, null, null, null], "900 K": [null, null, null, null]}, "b": {"300 K": [0.0043, 0.043, 0.43, 4.3], "600 K": [0.0038, 0.038, 0.38, 3.7], "900 K": [0.0034, 0.034, 0.34, 3.4]}, "c": {"300 K": [0.0014, 0.014, 0.13, 1.2], "600 K": [0.0012, 0.012, 0.12, 1.2], "900 K": [0.0011, 0.011, 0.11, 1.1]}}, "fermi_level_below_the_valence_band_top_eV": {"300 K": [-0.19, -0.13, -0.07, -0.01], "600 K": [-0.43, -0.32, -0.2, -0.07], "900 K": [-0.69, -0.51, -0.33, -0.15]}, "conductivity_mass_in_electron_masses": {"300 K": [9.7, 9.7, 9.7, 10], "600 K": [12, 12, 12, 13], "900 K": [14, 14, 14, 14]}, "seebeck_mass_in_electron_masses": {"300 K": [15, 15, 15, 14], "600 K": [11, 11, 11, 11], "900 K": [9.7, 9.7, 9.7, 9.5]}, "highest_power_factor_over_relaxation_time_1e10_W_per_m_K2_s": {"300 K": 17, "600 K": 20, "900 K": 22}, "doping_at_that_power_factor_per_cm3": {"300 K": 1e+21, "600 K": 1e+21, "900 K": 1e+21}, "seebeck_coefficient_at_that_power_factor_microvolt_per_K": {"300 K": 249, "600 K": 303, "900 K": 333}, "gap_of_these_bands_eV": 3.37}, "ground_state": {"method": "r²SCAN", "program": "dft", "energy_above_hull_meV_per_atom": 10, "magnetic_order": "none"}, "notes_on_the_results": {"notes": ["The holes are so heavy that they may hop rather than move in bands, which the calculation assumes.", "The bands have a gap of 3.37 eV, against a gap of 3.37 eV without spin–orbit coupling.", "The sums count the calculated bands' states within 1.2 eV of the band edges, with BoltzTraP2's limit on the Fermi function's argument (fd._FD_XMAX) set to 60. For the second set, our script finds the mean squared velocity at each energy in bins of 0.005 meV, on up to eight randomly shifted k-meshes.", "BoltzTraP2 interpolated the bands from 630 k-points that symmetry leaves distinct, and misses further points near the edges by about 1 meV. The crystal's lattice planes lie up to 14.3 Å apart, so each k-point near a band edge was put on a line of 16 across the zone, at right angles to those planes. As a check, the sums were repeated with lines of half as many, and with a Fourier series that is smoother from one line to the next, each time with other random shifts. That changes the given tables of Seebeck coefficients and conductivities by 4% or less, with a coefficient's size taken as at least 86 μV/K and at most 500. Any that it changes by over 5%, or doesn't give, is null, as is an axis's coefficient wherever its conductivity is. So is any mass or power factor that rests on one, or itself changes by over 10%, or whose best doping isn't settled.", "The highest power factor is sought among the dopings of 10¹⁷ to 10²¹ per cm³ that give the coefficient the carriers' own sign, and leave the Fermi level within 0.5 eV of the gap. At 300, 600 and 900 K it is still rising at one of those limits.", "The remaining notes are on the crystal's structure and ground state.", "The crystal lies 10 meV per atom above another structure of this formula, one from the Materials Project in space group C2/c."]}, "run_times": {"this_property": ["r²SCAN+SOC single point with band energies, 2 runs (20 atoms, 40 k-points): 28 s (bands at 36 k-points) and 77 s (bands at 144 k-points) on 16 vCPUs (Intel Xeon).", "r²SCAN+SOC single point with band energies, 3 runs (20 atoms, 40 k-points): from 31 s (bands at 165 k-points) to 45 s (bands at 166 k-points) on 16 vCPUs, summing to 1.9 min.", "BoltzTraP2, band interpolation and Boltzmann transport, 3 runs (20 atoms, 22 bands): from 30 s (350 irreducible k-points) to 49 s (630 irreducible k-points) on 4 vCPUs (AMD EPYC), summing to 2.0 min.", "Together these used 66 vCPU-minutes."]}}